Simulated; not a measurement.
{"formula": "MgMoO4·H2O", "space_group": "P-1", "property": "point defect", "of": {"defect": "Ce on Mg's site"}, "method": {"name": "HSE06 supercell at one k-point, with the atoms held where r²SCAN left them after a search in PBEsol, and corrected for its size", "program": "VASP 6.6.1, with our DFT code for the band gap and the permittivities, and pydefect 0.10.1 for the correction", "known_error": "Levels of a 4f shell weren't checked against measurement, but in r²SCAN Eu's lay 1.1 and 2.9 eV nearer the valence band, in two crystals, than an empirical model of spectra puts them."}, "notes": ["Charges from +2 to −2 were calculated, in a supercell of 90 atoms whose images lie 9.8 Å apart. There, at one mean-value k-point, away from Γ, VASP relaxed 23 defect structures with PBEsol, and then, with r²SCAN, the best at each charge that the defect held. A relaxation stops, often at its first step in the second functional, once it is predicted to gain under 4 meV more in the first or 8 meV in the second, and that gain is counted. One that runs out of steps may have up to 50 meV left. The size correction (after Kumagai and Oba) uses a static permittivity of 5.4 to 7.4 by axis.", "VASP then ran HSE06 on five of the defect's structures and on the perfect cell, with the atoms held. Those are the states that were stable in r²SCAN or might become so, with any other spin that lay lowest in PBEsol but that neither of the two could hold, and the hybrid hasn't tested any other charge. The valence-band top is the perfect cell's highest level, moved by r²SCAN's step from its k-point to the true top, and the gap of 5.7 eV is HSE06's by our DFT code.", "Where Ce has a partly filled d or f shell, its levels are less sure, since its structures and spins come from semilocal functionals, and a hybrid too can misplace such a shell. Spin–orbit coupling is left out, though it is strong in the f shell of Ce.", "Each charge's spin was chosen at a k-point that splits degenerate levels, and in PBEsol unless another came close there, so a higher one may be the true one. Only the nearest neighbours are listed, so longer bonds may be left out.", "The remaining notes are on the crystal's structure and ground state.", "In a wide-gap oxide of Ti, V, Nb, Ta, Mo or W, the gap in r²SCAN is typically 0 to 15% below the measured edge of absorption, by our tests."], "caution": "Some of these results are doubtful; see the notes after them.", "structure": {"cell": {"a": 5.656, "b": 5.832, "c": 6.889, "alpha": 100.8, "beta": 95.12, "gamma": 106.34}, "sites": [["Mg", "2i", 0.1405, 0.2092, 0.1937], ["Mo", "2i", 0.2449, 0.3787, 0.7489], ["O", "2i", 0.1202, 0.1386, 0.8758], ["O", "2i", 0.1428, 0.2687, 0.4944], ["O", "2i", 0.1425, 0.6342, 0.8303], ["O", "2i", 0.4085, 0.0295, 0.2173], ["O", "2i", 0.4243, 0.5292, 0.2066], ["H", "2i", 0.3691, 0.8525, 0.1895], ["H", "2i", 0.424, 0.9057, 0.8126]], "relaxed_in": "r²SCAN", "starting_structure": "a measured one from the Crystallography Open Database"}, "values": {"host_band_gap_eV": 5.69, "stable_charges": [2, 1, 0, -1], "transition_levels": [{"charges": "+2/+1", "above_valence_band_eV": 2.0, "below_conduction_band_eV": 3.69}, {"charges": "+1/0", "above_valence_band_eV": 4.83, "below_conduction_band_eV": 0.86}, {"charges": "0/-1", "above_valence_band_eV": 4.92, "below_conduction_band_eV": 0.77}]}, "ground_state": {"method": "r²SCAN", "program": "our DFT code", "energy_above_hull_meV_per_atom": 0, "magnetic_order": "none"}, "notes_on_the_results": {"notes": ["As the Fermi level rises through the gap, the defect's charge goes from +2 to +1, then 0, then −1. (+2/+1) lies 2.00 eV above the valence-band top and 3.69 eV below the conduction-band bottom. (+1/0) lies 4.83 eV above the valence-band top and 0.86 eV below the conduction-band bottom. (0/−1) lies 4.92 eV above the valence-band top and 0.77 eV below the conduction-band bottom.", "Counting from the valence-band top, the study from r²SCAN's energies, in the same gap, has (+2/+1) at 2.36 eV; (+1/0) at 4.73 eV; (0/−1) at 5.14 eV. Not all of that study's levels are settled.", "At a charge of +2, it has 6 O at 2.16 to 2.36 Å, where Mg had 6 O at 2.03 to 2.14 Å. At a charge of +1, with one unpaired electron and 98% of the atoms' spin on one Ce, it has 6 O at 2.25 to 2.41 Å, where Mg had 6 O at 2.03 to 2.14 Å. At a charge of 0, with two unpaired electrons and 90% of the atoms' spin on one Ce and one Mo, it has 6 O at 2.15 to 2.53 Å, where Mg had 6 O at 2.03 to 2.14 Å, and lies 0.3 Å off the site. At a charge of −1, with three unpaired electrons and 90% of the atoms' spin on one Ce and two Mo, it has 6 O at 2.17 to 2.56 Å, where Mg had 6 O at 2.03 to 2.14 Å, and lies 0.3 Å off the site.", "At a charge of 0, HSE06 leaves a force of 1.4 eV/Å, net of any in the perfect cell, on an atom, so that state might gain up to some tenths of an eV by relaxing.", "The charge 0 is stable by only 0.04 eV, which is within this method's error, so it may not be stable at all. In the study in r²SCAN, the last electron at a charge of −1 is bound hardly more deeply, if at all, than one that traps itself in the perfect crystal, which gains 1.00 eV with its self-interaction avoided. So it may belong or pass to the host, and that charge may not be stable. In such a compound of Mo, HSE06's gap may be too wide as well as too narrow, and the levels' depths err with it."]}, "run_times": {"this_property": ["Our DFT code, r²SCAN single point (18 atoms, 48 k-points): 9 s on 4 vCPUs (AMD EPYC).", "Our DFT code, HSE06 single point with band energies (18 atoms, 30 k-points, bands at 4 k-points): 66 s on 16 vCPUs (AMD EPYC).", "Our DFT code, r²SCAN single point with band energies (18 atoms, 100 k-points, bands at 4 k-points): 9 s on 16 vCPUs (AMD EPYC).", "Our DFT code, r²SCAN DFPT Γ-point phonons, permittivity and Born charges with their ground state (18 atoms, 48 k-points, further k-points of its own for the field's response): 34 s on 16 vCPUs (AMD EPYC).", "pydefect, finite-size charge corrections, 26 runs: 2 to 3 s each on 4 vCPUs, summing to 63 s.", "Its runs, timed or not, include those on the perfect crystal, and the semilocal search for the defect's structures."]}}